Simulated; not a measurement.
{"formula": "AlCrF6", "space_group": "P-31c", "property": "effective masses", "method": {"name": "r²SCAN+U without spin–orbit coupling or phonons, as the bare bands' conductivity masses, averaged over each edge's carriers at 300 K", "program": "The DFT code and BoltzTraP2 26.3.1"}, "notes": ["A carrier's mass is the harmonic mean over directions.", "The distance to the next band is the least at one k-point, among the states within 0.1 eV of the edge.", "The moments are held in their order, which a real crystal may have lost at 300 K. Another order, even of nearly the same energy, can halve or double a heavy mass.", "Values are capped at 50 mₑ. A heavier mass is only rough, and the interpolation's noise can make it far too light.", "These masses can depend strongly on the U, and with the same U two codes differed by a quarter in one of our tests. Real carriers in such a crystal may hop as small polarons, which are left out.", "The remaining notes are on the crystal's structure and ground state.", "In our tests on five chlorides and bromides, the gap in r²SCAN with a U was up to 1.5 eV too narrow. We have tested no fluoride, whose gap may be several eV too narrow.", "r²SCAN+U can choose the wrong magnetic order, or give one to a crystal that really has none."], "caution": "Some of these results are doubtful; see the notes after them.", "structure": {"cell": {"a": 4.729, "c": 8.723}, "sites": [["Al", "2c", "1/3", "2/3", 0.25], ["Cr", "2b", 0, 0, 0], ["F", "12i", 0.0354, 0.3463, 0.1279]], "relaxed_in": "r²SCAN+U (U = 1 eV on Cr)", "starting_structure": "a calculated one from the Alexandria database"}, "values": {"electron_mass_mₑ": 45, "electron_masses_by_direction_mₑ": {"in the ab plane": 39, "along c": "over 50"}, "electron_density_of_states_mass_mₑ": 30, "effective_density_of_conduction_states_at_300_K_per_cm3": 4e+21, "conduction_bottom_at": "M", "distance_to_the_next_conduction_band_of_its_spin_eV": 0.0, "hole_mass_mₑ": 40, "hole_masses_by_direction_mₑ": {"in the ab plane": 30, "along c": "over 50"}, "hole_density_of_states_mass_mₑ": 34, "effective_density_of_valence_states_at_300_K_per_cm3": 4.9e+21, "valence_top_at": "L", "distance_to_the_next_valence_band_of_its_spin_eV": 0.01}, "ground_state": {"method": "r²SCAN+U", "program": "dft", "energy_above_hull_meV_per_atom": 26, "magnetic_order": "antiferromagnetic", "kind_of_order_is_decided_in_this_method": false}, "notes_on_the_results": {"notes": ["Electrons, whose edge lies at M: 39.3 mₑ in the ab plane and 63 along c, with a harmonic mean of 44.9. Their density-of-states mass, with all bands and valleys, is 29.5 mₑ. At the edge's own wavevector, the next band of its spin lies 0.07 eV higher. Among the states within 0.1 eV of the edge, that vertical distance falls to zero.", "Holes, whose edge lies at L: 30.5 mₑ in the ab plane and 98 along c, with a harmonic mean of 39.7. Their density-of-states mass, with all bands and valleys, is 33.9 mₑ. At the edge's own wavevector, the next band of its spin lies 0.06 eV lower. Among the states within 0.1 eV of the edge, that vertical distance falls to about 0.01 eV.", "The remaining notes are on the crystal's structure and ground state.", "Another structure of this formula, one from Alexandria in space group R-3, lies 20 meV per atom below the crystal.", "The magnetic order is undecided, since the lowest states are too close to rank with confidence.", "The gap depends on the order: in r²SCAN+U and on the same k-points, another state, with a net moment of 3.0 μB per formula unit, has a gap that is 0.31 eV narrower."], "on_the_method": {"known_error": "We have no test on magnets or on bands as narrow as its electrons' and holes', whose masses depend strongly on the functional and the U, and whose real carriers often hop as small polarons."}}, "run_times": {"this_property": ["r²SCAN+U single point with band energies, 4 runs (16 atoms, 320 k-points, spin-polarised): from 13 s (bands at 58 k-points) to 40 s (bands at 320 k-points) on 16 vCPUs (AMD EPYC), summing to 92 s.", "BoltzTraP2, band interpolation and Boltzmann transport (16 atoms, 10 bands, 91 irreducible k-points): 6 s on 4 vCPUs (AMD EPYC).", "Together these used 25 vCPU-minutes."]}}